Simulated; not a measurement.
{"formula": "C14H9ClF2O2S", "space_group": "P-1", "property": "Bader charges", "method": {"name": "r²SCAN+rVV10, with Bader's analysis of the density", "program": "our DFT code", "known_error": "In our tests on over 100 crystals, our DFT code's and VASP's mean charges of an element differed by 0.01 e in the median, and by about 0.3 e at most, in perchlorates, where our DFT code's match a calculation with all the electrons."}, "notes": ["Sites are numbered by element in the order of the structure's list, and are given only where an element's atoms differ by 0.05 e or more.", "A Bader charge is not an oxidation state: in a salt it's usually smaller, and in an alloy it also counts how the atoms share the space.", "Our own script averages the atoms' charges, and gives any maximum of the density on a bond between two like atoms of a non-metal or metalloid to those atoms.", "The remaining notes are on the crystal's structure and ground state.", "In a crystal of molecules, the gap in r²SCAN+rVV10 was typically 35 to 45% narrower than by G₀W₀ in our tests."], "structure": {"cell": {"a": 6.825, "b": 7.905, "c": 12.791, "alpha": 98.23, "beta": 93.95, "gamma": 109.53}, "sites": [["C", "2i", 0.0585, 0.0029, 0.3087], ["C", "2i", 0.1209, 0.2572, 0.4621], ["C", "2i", 0.1429, 0.1982, 0.3568], ["C", "2i", 0.1654, 0.8897, 0.299], ["C", "2i", 0.2057, 0.4406, 0.5045], ["C", "2i", 0.2275, 0.0205, 0.9395], ["C", "2i", 0.2345, 0.9102, 0.0137], ["C", "2i", 0.2463, 0.9618, 0.8339], ["C", "2i", 0.2466, 0.33, 0.2988], ["C", "2i", 0.2584, 0.7435, 0.9804], ["C", "2i", 0.2753, 0.7969, 0.8017], ["C", "2i", 0.2814, 0.686, 0.8756], ["C", "2i", 0.3101, 0.571, 0.4468], ["C", "2i", 0.3307, 0.5138, 0.3416], ["H", "2i", 0.0399, 0.1609, 0.5105], ["H", "2i", 0.0878, 0.7478, 0.2626], ["H", "2i", 0.2097, 0.1512, 0.9634], ["H", "2i", 0.2227, 0.9536, 0.0965], ["H", "2i", 0.2921, 0.7555, 0.7195], ["H", "2i", 0.3029, 0.5569, 0.8523], ["H", "2i", 0.3315, 0.9364, 0.3277], ["H", "2i", 0.3763, 0.7137, 0.4836], ["H", "2i", 0.4149, 0.6093, 0.2936], ["O", "2i", 0.2673, 0.2773, 0.7859], ["O", "2i", 0.3222, 0.0465, 0.6472], ["S", "2i", 0.2161, 0.0896, 0.7362], ["Cl", "2i", 0.2633, 0.603, 0.0719], ["F", "2i", 0.187, 0.4933, 0.6073], ["F", "2i", 0.2657, 0.2759, 0.1961]], "relaxed_in": "r²SCAN+rVV10", "starting_structure": "a measured one from the Crystallography Open Database"}, "values": {"mean_charges_e": {"C": 0.05, "H": 0.11, "O": -1.37, "S": 2.63, "Cl": -0.23, "F": -0.69}, "charges_of_unlike_sites_e": {"C1": -0.23, "C2": 0.03, "C3": 0.04, "C4": -0.02, "C5": 0.49, "C6": 0.0, "C7": 0.03, "C8": -0.22, "C9": 0.49, "C10": 0.04, "C11": -0.01, "C12": 0.03, "C13": 0.03, "C14": 0.03}, "mean_basin_volumes_Å3": {"C": 10.7, "H": 6.3, "O": 18.5, "S": 7.0, "Cl": 31.4, "F": 15.9}}, "ground_state": {"method": "r²SCAN+rVV10", "program": "our DFT code", "energy_above_hull_meV_per_atom": 309, "magnetic_order": "none"}, "notes_on_the_results": {"notes": ["The remaining notes are on the crystal's structure and ground state.", "Its volume ends 7% smaller than in the measured structure from which it began. The calculation leaves out thermal and zero-point expansion."]}, "run_times": {"this_property": ["Our DFT code, r²SCAN+rVV10 single point with Bader charges (58 atoms, 80 k-points): 32 s on 16 vCPUs (AMD EPYC)."]}}